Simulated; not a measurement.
{"formula": "Mn(PO4)F", "space_group": "P-1", "property": "magnetic ordering temperature, exchange couplings and magnons", "method": {"name": "r²SCAN+U (U = 1.7 eV on Mn) fit to collinear orders' energies, with a classical Monte Carlo", "program": "The DFT code and UppASD 6.0.2", "known_error": "On oxides and fluorides with a U it was mostly too low, and came within a quarter of the measured ordering temperature for 7 of 9 in our first test but only 1 of 11 in a second, where it gave 0.1 to 2 times the measured one, and it was far too high for a ferromagnetic iodide."}, "notes": ["The couplings are from the energies of collinear orders, with the relaxed crystal held. 27 runs were made, in cells of up to 28 atoms. The k-meshes have 64 to 140 points.", "The Curie–Weiss temperature is much rougher than an ordering temperature, and can have the wrong sign where couplings compete.", "A coupling's neighbours are the number of such pairs that an atom of its first site has, on average.", "With the same couplings, quantum spins S would have mean-field and Curie–Weiss temperatures (S + 1)/S times as large as these classical ones.", "With a U the couplings and magnons may still be too strong. Classical spins order too low, which can hide that in the temperature.", "An element's sites are numbered as they come in the structure.", "The remaining notes are on the crystal's structure and ground state.", "In our tests on oxides, the gap in r²SCAN with a U missed measured ones by 0.5 eV on average, and was about as often too wide as too narrow.", "r²SCAN+U can choose the wrong magnetic order, or give one to a crystal that really has none."], "structure": {"cell": {"a": 5.014, "b": 5.062, "c": 7.04, "alpha": 109.58, "beta": 106.96, "gamma": 97.06}, "sites": [["Mn", "1a", 0, 0, 0], ["Mn", "1h", 0.5, 0.5, 0.5], ["P", "2i", 0.0599, 0.3805, 0.7364], ["O", "2i", 0.1458, 0.1658, 0.8395], ["O", "2i", 0.1617, 0.6906, 0.9088], ["O", "2i", 0.2051, 0.3467, 0.569], ["O", "2i", 0.2687, 0.7052, 0.3782], ["F", "2i", 0.3537, 0.183, 0.2323]], "relaxed_in": "r²SCAN+U (U = 1.7 eV on Mn)", "starting_structure": "a calculated one from the Materials Project"}, "values": {"curie_temperature_K": 46, "mean_field_temperature_K": 67, "curie_weiss_temperature_K": 67, "model_keeps_the_order": true, "magnon_bandwidth_meV": 23, "spin_wave_stiffness_meV_Å2": 32, "exchange_stiffness_pJ_per_m": 0.5, "mean_spins_with_what_they_induce_μB": {"Mn1": 3.0, "Mn2": 3.0}, "chief_couplings": [{"pair": "Mn1–Mn2", "distance_Å": 3.52, "neighbours": 2, "J_meV": 4.55}, {"pair": "Mn1–Mn2", "distance_Å": 5.08, "neighbours": 2, "J_meV": 0.03}, {"pair": "Mn1–Mn2", "distance_Å": 5.24, "neighbours": 2, "J_meV": 1.85}, {"pair": "Mn1–Mn2", "distance_Å": 5.89, "neighbours": 2, "J_meV": 2.28}, {"pair": "Mn1–Mn1", "distance_Å": 5.01, "neighbours": 2, "J_meV": -0.08}, {"pair": "Mn1–Mn1", "distance_Å": 5.06, "neighbours": 2, "J_meV": -0.95}, {"pair": "Mn1–Mn1", "distance_Å": 7.04, "neighbours": 2, "J_meV": 0.28}, {"pair": "Mn1–Mn1", "distance_Å": 7.16, "neighbours": 2, "J_meV": 0.02}, {"pair": "Mn2–Mn2", "distance_Å": 5.01, "neighbours": 2, "J_meV": 0.32}, {"pair": "Mn2–Mn2", "distance_Å": 5.06, "neighbours": 2, "J_meV": -0.16}, {"pair": "Mn2–Mn2", "distance_Å": 6.67, "neighbours": 2, "J_meV": 0.06}, {"pair": "Mn2–Mn2", "distance_Å": 7.04, "neighbours": 2, "J_meV": 0.51}, {"pair": "Mn2–Mn2", "distance_Å": 7.16, "neighbours": 2, "J_meV": -0.04}]}, "ground_state": {"method": "r²SCAN+U", "program": "dft", "energy_above_hull_meV_per_atom": 31, "magnetic_order": "ferromagnetic"}, "notes_on_the_results": {"notes": ["They are fitted to E = −Σ J e·e over pairs of unit vectors, so a positive J favours parallel spins. There are 16 couplings, out to 7.2 Å, which take in those of longer bonds. Of the couplings, 3 are too small to tell from none, and taken as none. The fit has no separate term for 2 bonds within that reach. The fit misses the energies by 0.01 meV per spin, where those energies span 17 meV per spin.", "All of one atom's couplings add up to: Mn1 +16.0, Mn2 +18.8 meV.", "In the model this order is stable against every small turn, so no spiral, canting or other order lies lower.", "The magnons are from linear spin-wave theory without anisotropy. Their stiffness is the geometric mean of three principal values that run from 9.8 to 74 meV Å²."]}, "run_times": {"this_property": ["r²SCAN+U single point, 27 runs (spin-polarised): from 13 s (14 atoms, 140 k-points) to 41 s (28 atoms, 72 k-points) on 16 vCPUs, summing to 9.5 min.", "UppASD, classical Heisenberg Monte Carlo temperature scan with the model's ground state and spin waves (2 spins and 17 couplings per cell, supercells of some thousands of spins): 22 s on 16 vCPUs (AMD EPYC).", "Together these used 2.6 vCPU-hours."]}}